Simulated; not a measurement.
{"formula": "Cu2B2SeS3", "space_group": "C2", "property": "Seebeck coefficient against doping and temperature", "of": {"carriers": "electrons"}, "method": {"name": "Boltzmann equation at a constant relaxation time, on r²SCAN's bands with spin–orbit coupling", "program": "The DFT code and BoltzTraP2 26.3.1"}, "notes": ["BoltzTraP2 interpolated the bands from 401 k-points that symmetry leaves distinct, and misses further points near the edges by about 1 meV.", "Each mass is that of one parabolic band with as many electrons and the same conductivity or Seebeck coefficient.", "The values without an axis are for grains of all orientations side by side. In so low a symmetry the axes are the conductivity's principal ones, which are found anew at each doping and temperature.", "While one sign of carrier conducts, the coefficient depends on how the relaxation time changes with energy, and not on its length. The second set of values has scattering in proportion to the density of states, which in doped crystals missed measurements by more, nearly always falling short, and sometimes had the wrong sign.", "Doping only moves the Fermi level in the static crystal's bands, which is crude at 10²¹ per cm³. Phonon drag and polarons are left out, and whether the crystal can be so doped or so heated isn't calculated.", "The remaining notes are on the crystal's structure and ground state.", "r²SCAN puts Cu's and Ag's filled d levels too high, so such a compound's gap is typically 0.6 to 1.1 eV too narrow, and can close."], "caution": "Some of these results are doubtful; see the notes after them.", "structure": {"cell": {"a": 10.436, "b": 5.014, "c": 5.116, "beta": 118.37}, "sites": [["Cu", "4c", 0.1335, 0, 0.8728], ["B", "4c", 0.1283, 0.5226, 0.3879], ["Se", "2a", 0, 0.3104, 0], ["S", "2b", 0, 0.7168, 0.5], ["S", "4c", 0.2499, 0.7674, 0.3059]], "relaxed_in": "r²SCAN", "starting_structure": "a calculated one from the Open Quantum Materials Database"}, "values": {"net_doping_per_cm3": [1e+18, 1e+19, 1e+20, 1e+21], "seebeck_coefficient_microvolt_per_K": {"300 K": [-398, -210, -91, -37], "600 K": [-521, -328, -170, -70], "900 K": [-605, -409, -230, -98]}, "seebeck_coefficient_with_scattering_by_density_of_states_microvolt_per_K": {"300 K": [-342, -158, -22, -6], "600 K": [-432, -238, -77, -15], "900 K": [-496, -301, -126, -28]}, "seebeck_coefficient_by_axis_microvolt_per_K": {"best conducting": {"300 K": [-397, -208, -89, -34], "600 K": [-517, -324, -166, -63], "900 K": [-599, -403, -225, -91]}, "second": {"300 K": [-396, -207, -83, -43], "600 K": [-510, -317, -158, -80], "900 K": [-591, -395, -218, -111]}, "third": {"300 K": [-405, -218, -108, -36], "600 K": [-544, -352, -191, -65], "900 K": [-632, -436, -254, -92]}}, "conductivity_over_relaxation_time_1e18_per_ohm_m_s": {"300 K": [0.062, 0.62, 5.9, 51], "600 K": [0.059, 0.59, 5.7, 49], "900 K": [0.056, 0.56, 5.5, 46]}, "conductivity_over_relaxation_time_by_axis_1e18_per_ohm_m_s": {"best conducting": {"300 K": [0.075, 0.74, 6.9, 56], "600 K": [0.07, 0.7, 6.6, 53], "900 K": [0.065, 0.65, 6.2, 50]}, "second": {"300 K": [0.073, 0.72, 6.5, 49], "600 K": [0.067, 0.66, 6.0, 49], "900 K": [0.059, 0.59, 5.5, 47]}, "third": {"300 K": [0.038, 0.39, 4.2, 47], "600 K": [0.042, 0.42, 4.5, 45], "900 K": [0.044, 0.45, 4.6, 42]}}, "undoped_seebeck_coefficient_microvolt_per_K": {"900 K": -485}, "undoped_seebeck_coefficient_with_scattering_by_density_of_states_microvolt_per_K": {"900 K": -878}, "undoped_seebeck_coefficient_by_axis_microvolt_per_K": {"best conducting": {"900 K": -298}, "second": {"900 K": -543}, "third": {"900 K": -704}}, "undoped_conductivity_over_relaxation_time_1e18_per_ohm_m_s": {"900 K": 9.1e-05}, "undoped_conductivity_over_relaxation_time_by_axis_1e18_per_ohm_m_s": {"best conducting": {"900 K": 0.00011}, "second": {"900 K": 9.3e-05}, "third": {"900 K": 7e-05}}, "undoped_carriers_of_each_sign_per_cm3": {"900 K": 1200000000000000.0}, "fermi_level_above_the_conduction_band_bottom_eV": {"300 K": [-0.05, 0.02, 0.15, 0.42], "600 K": [-0.17, -0.04, 0.12, 0.4], "900 K": [-0.32, -0.13, 0.07, 0.38]}, "conductivity_mass_in_electron_masses": {"300 K": [0.45, 0.46, 0.48, 0.56], "600 K": [0.47, 0.48, 0.49, 0.58], "900 K": [0.5, 0.5, 0.52, 0.61]}, "seebeck_mass_in_electron_masses": {"300 K": [0.48, 0.48, 0.7, 1.2], "600 K": [0.62, 0.64, 0.79, 1.2], "900 K": [0.79, 0.8, 0.89, 1.2]}, "highest_power_factor_over_relaxation_time_1e10_W_per_m_K2_s": {"300 K": 7.1, "600 K": 24, "900 K": 45}, "doping_at_that_power_factor_per_cm3": {"300 K": 1e+21, "600 K": 7e+20, "900 K": 7e+20}, "seebeck_coefficient_at_that_power_factor_microvolt_per_K": {"300 K": -38, "600 K": -80, "900 K": -115}, "with_a_coefficient_of_at_least_100_microvolt_per_K": {"highest_power_factor_over_relaxation_time_1e10_W_per_m_K2_s": {"300 K": 4.1, "600 K": 23}, "doping_at_that_power_factor_per_cm3": {"300 K": 7e+19, "600 K": 4e+20}, "seebeck_coefficient_at_that_power_factor_microvolt_per_K": {"300 K": -101, "600 K": -101}}, "gap_of_these_bands_eV": 1.8}, "ground_state": {"method": "r²SCAN", "program": "dft", "energy_above_hull_meV_per_atom": 21, "magnetic_order": "none"}, "notes_on_the_results": {"notes": ["The bands have a gap of 1.80 eV, against a gap of 1.80 eV without spin–orbit coupling.", "Within 0.3 eV of their bottom, the conduction bands have minima at Γ (one valley) and at a point near k = (1, 0.24, 0) (2 valleys, 0.14 eV higher). Here k is in the reciprocal axes of the conventional cell. Valleys with a barrier of under 15 meV between them count as one.", "The undoped values hang on the gap, and the coefficient above all on the assumption that electrons and holes have the same relaxation time. At 900 K they hold only for a perfect crystal, since a real one's defects can outnumber so few carriers. At 900 K the coefficient can be tens of μV/K off, since the sums count no state over 18 kT from the Fermi level. At 300 and 600 K the gap is too wide for the sums to give them.", "The highest power factor is sought among the dopings of 10¹⁷ to 10²¹ per cm³ that give the coefficient the carriers' own sign, and leave the Fermi level within 0.5 eV of the gap. At 300 and 600 K its coefficient is under 100 μV/K in size, so the carriers' own conduction of heat would leave a poor thermoelectric."], "on_the_method": {"known_error": "In our only tests with gaps over 1 eV in r²SCAN, on three oxides and TiCoSb, whose gaps reach 2.2 eV, it fell short of all 14 measured coefficients, typically by a third."}}, "run_times": {"this_property": ["r²SCAN+SOC single point with band energies, 3 runs (8 atoms, 75 k-points): from 17 s (bands at 94 k-points) to 27 s (bands at 191 k-points) on 16 vCPUs (AMD EPYC), summing to 69 s.", "BoltzTraP2, band interpolation and Boltzmann transport (8 atoms, 16 bands, 401 irreducible k-points): 9 s on 4 vCPUs (AMD EPYC).", "BoltzTraP2, band interpolation and search for valleys (8 atoms, 16 bands, 401 irreducible k-points): 5 s on 4 vCPUs (AMD EPYC).", "Together these used 19 vCPU-minutes."]}}